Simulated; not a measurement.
{"step": "CuI* → Cu* + I*", "covered_by": "Cu*, 32 in the cell, or 21.9 a nm²", "face": "θ-CuAl₂(001)", "about": "Part of a network of reactions for the thermal atomic layer deposition of CuAl2 on itself. The slab was cut from the crystal at rev-vdW-DF2's lattice (a = 6.044, c = 4.870 Å), and is 7.1 Å thick, with its lowest 55% of atoms held and Al outermost. In rev-vdW-DF2 it had the lowest surface energy of 29 endings of 9 low-index faces that aren't polar, each in its smallest cell, at chemical potentials midway between those of the film's equilibria with its two neighbouring solids. In rev-vdW-DF2's tests of this slab with Cl, CO and an adatom, a finer k-mesh than the energies' moved an energy of adsorption by up to 0.07 eV (5.8%), a wider cell (where the site was the same) by 0.02 eV (1.8%), and more held layers by 0.10 eV (8.0%), where the percentages are of those energies' mean size. The film is taken to be this form of the crystal, though it may grow in another, or be amorphous.", "method": "Plane-wave PAW DFT in our DFT code. rev-vdW-DF2 made the structures and vibrations, from starts that learned potentials proposed, and r²SCAN+rVV10, optB88-vdW and RPBE are single points on those structures. optB88-vdW is close kin to rev-vdW-DF2, so their agreement shows little. RPBE has no dispersion, so it binds large fragments too weakly, to the slab and to each other. A star marks what is adsorbed. Energies are electronic, with no zero-point energy unless they say so. PET-MAD ran with D3 dispersion. The slab is Al64Cu24, with its lowest 48 atoms held, in a cell of 1.46 nm² by 25 Å, with a dipole correction. Its k-mesh is 3×3 for structures and 3×3 for energies, which are extrapolated from a Gaussian smearing of 0.2 eV. Each energy had a search for lower electronic states. rev-vdW-DF2's also tested for a magnet, and the other methods have spin only where it found one. In a bond or a structure the slab's atoms are marked (s) and the layer's (l), and z is from the slab's highest atom under the layer alone. Atoms count as bonded within 1.22 times the sum of their covalent radii plus 0.1 Å, and hollows of different stacking aren't told apart. Wavenumbers are with the slab held still, so by the reduced mass the stretch of a bond to one of its atoms is too low, by up to about half where that atom is much the lighter. The layer is held still too, so the stretch of a heavy atom's bond to one of its light atoms can be several times too low. The layer serves as the surface. Its atoms stay near their places in the lowest arrangement found in which all touch the slab, and none of the slab's moves by over about 1.8 Å. Each energy is taken against that layer alone. Whatever the equation names is added to the whole layer. Whether such a layer would form, or last at a process's temperature, isn't tested here. Each reactant and product is at its lowest found, in a cell of its own with the whole layer.", "the_layer_alone_in_rev-vdW-DF2": {"copies_by_their_bonds": {"Cu to 2 Al": 9, "Cu to 4 Al and 1 Cu": 8, "Cu to 1 Al": 6, "Cu to 3 Al": 5, "Cu to 7 Al and 1 Cu": 2, "Cu to 6 Al and 1 Cu": 1, "Cu to 6 Al and 2 Cu": 1}, "contacts_of_bonding_length_between_copies": {"Cu–Cu": 73}, "it_rebuilds_the_face": "It moves atoms of the slab by up to about 1.6 Å."}, "search": "The learned potential PET-MAD began 18 scans and 40 guesses with the bonds half made, and refined the lowest. Another search began from a low pose of CuI* that DFT had relaxed, and DFT also tried pulling that apart. DFT tried only the lowest few paths, and a lower one may exist. Moves between sites are taken to be faster than the step.", "known_errors": ["Against 15 barriers of small molecules on Ru, Rh, Ir and NiAl, derived from measurements (three are those of functionals that match molecular beams, one of them RPBE), the mean absolute error was 0.41 eV (46% of the mean size) in rev-vdW-DF2, 0.50 (55%) in r²SCAN+rVV10, 0.35 (39%) in optB88-vdW and 0.16 (18%) in RPBE. On average rev-vdW-DF2 put the 7 from the gas 0.56 eV (77%) too low, the 5 splittings on the surface 0.29 eV (31%) too low and the 3 recombinations 0.28 eV (22%) too high. In rev-vdW-DF2, 29 differences between them of over 0.2 eV (0.87 on average) were 58% off, and 86% had the right sign. So rev-vdW-DF2 missed our pass mark (0.2 eV and 25%, with differences under 50% off and 85% right in sign). RPBE met it. Trends between faces are barely tested. No measured case had a halogen, a precursor or a large ligand, or was on Mo or a silicide.", "In all 26 whole reactions that were checked against tabulated enthalpies (of metal halides, carbonyls and RuO₄), all four methods put the way from the gaseous precursor to the film too far uphill, by a mean 1.6 to 1.9 eV a molecule (47% to 57% of the mean size). Their spread doesn't show this error, and how it's shared among the steps is unknown.", "That check is of clean faces. Among spectators only two values were checked, water's binding among O on Ru and CO's barrier to burning among O on Rh (with 0.44 of a layer, against the measured 0.5), and the mean absolute error was 0.18 eV (20% of the mean size) in rev-vdW-DF2, 0.33 (37%) in r²SCAN+rVV10, 0.18 (21%) in optB88-vdW and 0.27 (30%) in RPBE. These are too few for a pass.", "A lower arrangement may exist. A fragment that is no step's reactant has seldom had such a start.", "Of 161 random states and tops on covered faces, a search twice as long from another seed found one lower by over 0.1 eV for 29 (18%), by 1.12 eV at most, and only a higher one for 25. It found one for 1 of the 2 that had none.", "In 14 random cases with no spin in the narrower cells, VASP's r²SCAN+rVV10 gave the saddles' heights over their two ends within 0.008 eV of this program's on average (1.0% of their mean size), and 0.04 eV at worst."], "outcome": "The top is a saddle that was converged on DFT's forces, with a negative curvature along its mode. DFT relaxations from its two sides gave the structures before and after it. Those could stop at 0.05 eV/Å, so either may be a shelf and no true minimum.", "top_above_the_reactants_eV": {"covered": {"r²SCAN+rVV10": 0.28, "optB88-vdW": 0.61, "RPBE": 0.79}, "clean": {"rev-vdW-DF2": 0.31, "r²SCAN+rVV10": 0.12, "optB88-vdW": 0.28, "RPBE": 0.42}}, "top_above_the_free_molecule_eV": {"covered": {"rev-vdW-DF2": -2.88, "r²SCAN+rVV10": -3.84, "optB88-vdW": -2.61, "RPBE": -1.62, "range": "2.22 eV, 81% of their mean size (1.23 eV without RPBE)", "signs": "agree"}, "clean": {"rev-vdW-DF2": -2.88, "r²SCAN+rVV10": -3.39, "optB88-vdW": -2.9, "RPBE": -2.13}}, "top_above_the_products_eV": {"covered": {"optB88-vdW": -0.33, "RPBE": -0.16}, "clean": {"rev-vdW-DF2": 0.1, "r²SCAN+rVV10": 0.11, "optB88-vdW": 0.08, "RPBE": 0.08}}, "reaction_energy_eV": {"covered": {"r²SCAN+rVV10": 0.58, "optB88-vdW": 0.95, "RPBE": 0.95, "signs": "agree"}, "clean": {"rev-vdW-DF2": 0.22, "r²SCAN+rVV10": 0.01, "optB88-vdW": 0.21, "RPBE": 0.34}}, "rise_of_the_top_from_the_clean_face_eV": {"rev-vdW-DF2": 0.0, "r²SCAN+rVV10": -0.45, "optB88-vdW": 0.29, "RPBE": 0.51, "range": "0.96 eV, 307% of their mean size (0.74 eV without RPBE)", "signs": "differ"}, "rates": {"about": "By transition-state theory, at kT/h over the highest in free energy of the top and the two sides, with no tunnelling, diffusion or count of equivalent paths. Where two fragments meet, a constant is per site, and is to be multiplied by both coverages. The adsorbate's atoms vibrate harmonically on a rigid slab, with imaginary modes and those under 50 cm⁻¹ raised to that, which understates the entropy of what is loosely bound. They leave out the layer's own vibrations and the entropy of its arrangements.", "°C": [200, 300, 400], "forward": {"rev-vdW-DF2_zero_point_change_to_the_top_eV": 0.0, "rev-vdW-DF2_prefactor_over_the_top_at_300_°C_per_s": "9.4e+11", "log10_rate_constant_per_s": {"rev-vdW-DF2": [4.3, 5.8, 6.9], "r²SCAN+rVV10": [6.5, 7.6, 8.5], "optB88-vdW": [2.5, 4.4, 5.7], "RPBE": [2.5, 4.4, 5.7], "range": [4.0, 3.2, 2.8], "range_without_RPBE": [4.0, 3.2, 2.8]}}, "backward": "In every method its free energy only falls, so it's at the theory's ceiling of kT/h, about 1e13 per s.", "from_the_gas": {"about": "Of an ideal gas that is trapped at every collision, and then either leaves or takes this step, on 15 sites a nm².", "collisions_per_site_and_s_at_10_Pa": [5900.0, 5300.0, 4900.0], "log10_chance_per_collision": {"rev-vdW-DF2": [0.0, 0.0, 0.0], "r²SCAN+rVV10": [0.0, 0.0, 0.0], "optB88-vdW": [0.0, 0.0, 0.0], "RPBE": [0.0, 0.0, 0.0], "range": [0.0, 0.0, 0.0], "range_without_RPBE": [0.0, 0.0, 0.0]}}}, "in_rev-vdW-DF2": {"apart": {"CuI*": "Cu to 1 Al and 5 Cu; I to 3 Cu", "Cu*": "Cu to 1 Al and 6 Cu", "I*": "I to 3 Cu"}, "along_the_path": {"before": {"eV_against_the_top_on_the_structures_mesh": -0.03, "parting_Cu1–I2_Å": 2.98, "bonded": "Cu to 1 Al and 6 Cu; I to 3 Cu"}, "top": {"eV_against_the_top_on_the_structures_mesh": 0.0, "parting_Cu1–I2_Å": 3.46, "bonded": "Cu to 1 Al and 6 Cu; I to 2 Cu"}, "after": {"eV_against_the_top_on_the_structures_mesh": -0.41, "parting_Cu1–I2_Å": 4.94, "bonded": "Cu to 1 Al and 6 Cu; I to 3 Cu"}}, "at_the_top": {"bonds_to_the_slab_Å": {"Cu1–Cu(l)": [2.4, 2.43, 2.46, 2.57, 2.62, 2.73], "Cu1–Al(s)": [2.66], "I2–Cu(l)": [2.6, 2.66]}, "bader_charge_e": -0.37, "bader_charges_e": {"Cu1": -0.08, "I2": -0.29}, "work_function_eV": {"the_layer_alone": 4.7, "with_it": 4.74}, "wavenumbers_cm-1": "20i 67 96 118 127 161", "structure_Å": "Cu1 0.00 0.00 2.13; I2 2.10 -2.00 4.02; Al(s) -0.23 -0.07 -0.52; Cu(l) -2.53 0.64 2.37; Cu(l) 1.17 2.02 1.44; Cu(l) -1.69 -1.46 1.24; Cu(l) -1.22 1.79 0.74; Cu(l) 0.23 -2.72 2.35; Cu(l) 1.74 -1.02 0.72; Cu(l) 3.71 -2.15 1.91"}}, "notes": ["The equation's Cu* is a further atom on the whole layer, which is often bound more weakly than the layer's own, and its coverage isn't the layer's.", "Where a top lies below the reactants or the products, the barrier is only the rise to the higher of those."], "doubts": ["Some of these results are doubtful; see the notes after them."], "notes_on_the_results": {"doubts": ["CuI* moves distant atoms of the slab or the layer by up to 1.27 Å, so its energy may include a change of the face itself.", "In rev-vdW-DF2 3 of 5 starts of CuI* didn't stay as they were. The lowest of those moved an atom of the surface by 1.6 Å, 0.25 eV below the given state, which may be short-lived.", "On PET-MAD 5 of 40 starts of CuI* broke up, so it may split as it lands. Its state is only the lowest that stayed whole.", "Cu* moves distant atoms of the slab or the layer by up to 1.02 Å, so its energy may include a change of the face itself.", "Cu* on the clean face moves distant atoms of the slab by up to 0.63 Å, so its energy may include a change of the face itself.", "I* moves distant atoms of the slab or the layer by up to 1.12 Å, so its energy may include a change of the face itself.", "The top moves distant atoms of the slab or the layer by up to 1.21 Å, so its energy may include a change of the face itself.", "The layer itself may not last. In rev-vdW-DF2 a structure of it in which one of the slab's atoms left its site lay 0.98 eV lower, and was set aside.", "The clean face's top moves distant atoms of the slab by up to 0.51 Å, so its energy may include a change of the face itself."]}, "run_times": ["a search for a fragment's layers with the learned potential PET-MAD (123 atoms): 3,510 s on 16 vCPUs (AMD EPYC).", "anneals by molecular dynamics, and relaxations with a learned potential, and not DFT (120 atoms): 101 s on one shared H100.", "relaxations with a learned potential, and not DFT (120 atoms): 2 s on one shared H100.", "rev-vdW-DF2 relaxation of a slab in our DFT code, 4 runs (120 atoms): 137 to 275 s each on 32 vCPUs (AMD EPYC).", "rev-vdW-DF2 single point on a slab in our DFT code, with a search for lower electronic states, 6 runs (120 to 122 atoms): 57 to 634 s each on 16 vCPUs (AMD EPYC, Intel Xeon).", "a search for a fragment's poses with the learned potential PET-MAD (122 atoms): 602 s on 16 vCPUs (AMD EPYC).", "a search for a step's saddles with the learned potential PET-MAD, 3 runs (122 atoms): 749 to 2,667 s each on 16 vCPUs (AMD EPYC, Intel Xeon).", "rev-vdW-DF2 search for a saddle and its ends in our DFT code, with the learned potential PET-MAD choosing the steps, 3 runs (122 atoms): 2,544 to 3,812 s each on 32 vCPUs (AMD EPYC, Intel Xeon).", "r²SCAN+rVV10 single point on a slab in our DFT code, with a search for lower electronic states, 3 runs (120 to 122 atoms): 234 to 482 s each on 16 vCPUs (AMD EPYC, Intel Xeon).", "optB88-vdW single point on a slab in our DFT code, with a search for lower electronic states, 3 runs (120 to 122 atoms): 53 to 231 s each on 16 vCPUs (AMD EPYC, Intel Xeon).", "RPBE single point on a slab in our DFT code, with a search for lower electronic states, 3 runs (120 to 122 atoms): 43 to 189 s each on 16 vCPUs (AMD EPYC, Intel Xeon).", "rev-vdW-DF2 force constants of an adsorbate by finite differences in our DFT code (122 atoms): 552 s on 16 vCPUs (Intel Xeon).", "rev-vdW-DF2 relaxation of a slab in our DFT code (120 atoms): 264 s on 16 vCPUs (AMD EPYC)."]}